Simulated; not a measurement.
{"formula": "ZnAlPSe", "space_group": "R3m", "property": "thermal expansion", "method": {"name": "the quasi-harmonic approximation to first order (Grüneisen's relation), by finite displacements in r²SCAN", "program": "The DFT code for the forces and stresses, with our own scripts for the phonons and their sums", "known_error": "In our test of r²SCAN on 31 insulators without moments, mostly simple and all bonded in three dimensions, the mean coefficient near 300 K was typically 9% from the measured one, and nine in ten were within 20%, while the seven whose axes were compared, all uniaxial, were typically 1 × 10⁻⁶/K off along an axis and 4 at worst, which a crystal that expands more may exceed."}, "notes": ["The phonons are frozen waves at 4 special wavevectors, in supercells of up to 16 atoms, with the crystal pulled and pushed by up to 0.8%.", "The modes and the stiffness are kept as at 0 K, so above 300 K a real crystal's coefficient usually rises further than these do.", "The full quasi-harmonic approximation, which lets the crystal soften as it swells and here, as a simplification, takes each frequency as a straight line in the strain, tends to overshoot in insulators.", "The listed modes are at the volume of 0 K, and their Grüneisen parameters are for pressure from all sides. A single mode's is less sure than a group's, above all at a low frequency.", "Left out are defects, melting and other changes of phase, and any anharmonicity beyond the modes' shift with strain.", "A mean coefficient is over the directions, and at one temperature unless a range is named. The bulk moduli are Reuss's bound. Those at 0 and 300 K are the static lattice's at those temperatures' volumes, so they have only the softening that comes from swelling. The modes are grouped by frequency, and their Grüneisen parameters are weighted by heat capacity. Those, the thermal pressures and any compliances are at the volume of 0 K with zero-point motion, and the mean coefficient is the thermal pressure over three times the modulus there.", "Wavevectors q are in the reciprocal axes of the conventional cell.", "The remaining notes are on the crystal's structure and ground state.", "The gap in r²SCAN is typically 20 to 30% too narrow, by our tests."], "values": {"mean_linear_expansion_at_300_K_1e-6_per_K": 5.7, "expansion_by_axis_at_300_K_1e-6_per_K": {"a": 5.5, "b": 5.5, "c": 6.1}, "thermal_pressure_by_axis_at_300_K_MPa_per_K": {"a": 1.3, "b": 1.3, "c": 1.4}, "compliances_at_0_K_per_TPa": {"S11 + S12": 6.02, "S13": -1.61, "S33": 7.54}, "mean_linear_expansion_by_temperature_1e-6_per_K": {"100 K": 1.8, "200 K": 4.6, "300 K": 5.7, "400 K": 6.2, "500 K": 6.5, "700 K": 6.7, "1000 K": 6.8, "1300 K": 6.9}, "mean_linear_expansion_from_300_to_1000_K_1e-6_per_K": 6.5, "fully_quasi_harmonic_expansion_at_300_K_1e-6_per_K": 5.9, "mean_gruneisen_parameter_at_300_K": 0.77, "mean_frequency_by_third_of_the_modes_cm-1": {"lowest": 102, "middle": 209, "highest": 379}, "gruneisen_parameter_by_third_of_the_modes": {"lowest": -0.1, "middle": 1.2, "highest": 1.4}, "part_of_mean_expansion_by_third_of_the_modes_1e-6_per_K": {"lowest": -0.4, "middle": 3.2, "highest": 2.9}, "thermal_pressure_at_300_K_MPa_per_K": 1.3, "zero_point_swelling_percent_of_volume": 0.47, "volume_at_300_K_Å3_per_atom": 21.65, "density_at_300_K_g_per_cm3": 3.88, "static_bulk_modulus_GPa": 78, "bulk_modulus_at_0_K_GPa": 76, "bulk_modulus_at_300_K_GPa": 75, "heat_capacity_at_constant_pressure_at_300_K_J_per_K_mol_atoms": 22.2, "specific_heat_at_300_K_J_per_g_K": 0.439, "calculated_wavevectors": [{"at": "q = (0, 1/4, 1/2)", "percent_of_zone": 25.0, "modes_as_cm-1_and_gruneisen_parameter": [[53, -0.7], [60, -0.5], [107, 0.4], [120, -0.7], [172, 0.94], [199, 1.9], [212, 1.52], [223, 0.98], [306, 1.48], [361, 1.12], [421, 1.5], [450, 1.21]]}, {"at": "q = (1/4, 0, 1)", "percent_of_zone": 25.0, "modes_as_cm-1_and_gruneisen_parameter": [[65, -0.5], [78, -0.3], [115, 0.5], [124, -0.4], [164, 1.0], [197, 1.9], [205, 1.38], [219, 1.12], [305, 1.51], [367, 1.15], [418, 1.51], [449, 1.18]]}, {"at": "q = (1/4, 1/4, 0)", "percent_of_zone": 25.0, "modes_as_cm-1_and_gruneisen_parameter": [[78, -0.5], [100, 0.0], [118, 0.0], [180, 1.22], [186, 0.25], [200, 1.31], [210, 1.81], [266, 0.99], [306, 1.15], [357, 1.39], [398, 1.49], [426, 1.51]]}, {"at": "q = (1/4, 1/4, 3/2)", "percent_of_zone": 25.0, "modes_as_cm-1_and_gruneisen_parameter": [[84, -0.4], [88, -0.7], [105, -0.2], [177, 1.25], [186, 0.28], [206, 1.36], [212, 1.81], [270, 0.9], [307, 1.22], [360, 1.4], [400, 1.42], [424, 1.54]]}]}, "structure": {"cell": {"a": 3.924, "c": 19.337}, "sites": [["Zn", "3a", 0, 0, 0], ["Al", "3a", 0, 0, 0.4908], ["P", "3a", 0, 0, 0.1207], ["Se", "3a", 0, 0, 0.617]], "relaxed_in": "r²SCAN", "starting_structure": "a calculated one, made by putting other elements into a structure from the Materials Project or the Crystallography Open Database and relaxing it with the learned potential PET-OMat"}, "ground_state": {"method": "r²SCAN", "program": "dft", "energy_above_hull_meV_per_atom": 9, "magnetic_order": "none"}, "notes_on_the_results": {"notes": ["As a check, a set that samples the zone more coarsely (2 special wavevectors, in supercells of up to 16 atoms) gives a mean coefficient of 5.7 × 10⁻⁶/K and a mean Grüneisen parameter of 0.77, both at 300 K. Along an axis the two sets' coefficients differ by up to 0.1 × 10⁻⁶/K. Both sets were chosen by the learned potentials PET-OMAD and PET-MAD, which give 5.5 and 6.5 × 10⁻⁶/K for the mean coefficient at 300 K, on structures that the potentials relaxed and DFT didn't.", "In the coarser set of wavevectors, the Grüneisen parameters of the groups of modes differ by up to 0.01, and their mean frequencies by up to 1%.", "Modes with a negative Grüneisen parameter cancel 13% of what the rest adds to the mean coefficient. In the coarser set that share is 13%.", "In DFT the crystal has no imaginary mode at the wavevectors that were calculated for these numbers, near the volume that zero-point motion gives it. It is stable throughout the zone in the learned potentials PET-OMAD, PET-MAD and PET-OMat, on structures that the potentials relaxed and DFT didn't.", "A separate calculation of its harmonic spectrum, by frozen waves, found no imaginary mode at its own wavevectors."]}, "run_times": {"this_property": ["The learned potential PET-OMAD, relaxation, and quasi-harmonic phonons in supercells (4-atom unit cell): 43 s on 4 vCPUs (AMD EPYC).", "The learned potential PET-MAD, relaxation, and quasi-harmonic phonons in supercells (4-atom unit cell): 53 s on 4 vCPUs (AMD EPYC).", "The learned potential PET-OMat, relaxation, and quasi-harmonic phonons in supercells (4-atom unit cell): 44 s on 4 vCPUs (AMD EPYC).", "r²SCAN single point (4 atoms, 256 k-points): 6 s on 4 vCPUs (AMD EPYC).", "r²SCAN single point, 15 runs (4 atoms, 256 k-points): 5 to 11 s each on 4 vCPUs, summing to 97 s.", "r²SCAN single point, 112 runs (16 atoms, 64 k-points): 8 to 17 s each on 16 vCPUs (AMD EPYC), summing to 22 min.", "Together these used 6.1 vCPU-hours."]}}